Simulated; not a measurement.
{"formula": "Ag2Mo2O7", "space_group": "P-1", "property": "point defect", "of": {"defect": "Cl on O's site", "site": ["O", "2i", 0.1669, 0.0537, 0.6667]}, "method": {"name": "r²SCAN supercell at one k-point, searched from several starting structures in PBEsol, corrected for its size, and set against HSE06's band edges", "program": "VASP 6.6.1, with our DFT code for the band edges and the permittivity, and pydefect 0.10.1 for the correction"}, "notes": ["The remaining notes are on the crystal's structure and ground state.", "r²SCAN puts Cu's and Ag's filled d levels too high, so such a compound's gap is typically 0.8 to 1.5 eV too narrow, and can close."], "caution": "Some of these results are doubtful; see the notes after them.", "structure": {"cell": {"a": 6.07, "b": 7.523, "c": 7.672, "alpha": 111.51, "beta": 92.5, "gamma": 113.14}, "sites": [["Ag", "2i", 0.2061, 0.2135, 0.2255], ["Ag", "2i", 0.2266, 0.7286, 0.5428], ["Mo", "2i", 0.2408, 0.7295, 0.0433], ["Mo", "2i", 0.3293, 0.3247, 0.7472], ["O", "2i", 0.075, 0.3789, 0.8928], ["O", "2i", 0.1388, 0.7502, 0.8383], ["O", "2i", 0.1669, 0.0537, 0.6667], ["O", "2i", 0.2501, 0.3902, 0.5647], ["O", "2i", 0.3571, 0.6409, 0.2682], ["O", "2i", 0.374, 0.9904, 0.2174], ["O", "2i", 0.4955, 0.3347, 0.0329]], "relaxed_in": "r²SCAN", "starting_structure": "a measured one from the Crystallography Open Database"}, "values": {"host_band_gap_eV": 3.08, "stable_charges": [1, 0], "transition_levels": [{"charges": "+1/0", "above_valence_band_eV": 2.19, "below_conduction_band_eV": 0.89}], "formation_energy_with_fermi_level_at_valence_band_top_eV": {"+1": -0.07, "0": 2.13, "-1": 5.88}, "formation_energy_with_fermi_level_in_mid_gap_eV": 1.48, "growth_for_these_energies": {"chemical_potentials_from_elements_at_0_K_eV": {"Cl": -1.28, "O": -0.83}, "in_equilibrium_with": ["elemental Ag", "solid Ag₄Mo₅O₁₇ (structure by analogy)", "solid AgCl from the Materials Project"]}, "unpaired_electrons": {"+1": 0, "0": 1}, "capture_of_a_carrier": {"charge_before": 0, "captures": "hole", "zero_phonon_line_eV": 2.19, "relaxation_energy_eV": 0.68, "mean_phonon_energy_meV": 63, "huang_rhys_factor": 10.9, "classical_barrier_to_nonradiative_capture_eV": 0.84, "emission_peak_if_radiative_eV": 1.51, "emission_width_at_300_K_eV": 0.53}}, "ground_state": {"method": "r²SCAN", "program": "our DFT code", "energy_above_hull_meV_per_atom": 0, "magnetic_order": "none"}, "notes_on_the_results": {"notes": ["Charges from +1 to −1 were calculated, in a supercell of 88 atoms whose images lie 10.0 Å apart. There, at one mean-value k-point, away from Γ, VASP relaxed twelve defect structures with PBEsol, and then, with r²SCAN, the best at each charge that the defect held. A relaxation stops, often at its first step in the second functional, once it is predicted to gain under 4 meV more in the first or 8 meV in the second, and that gain is counted. One that runs out of steps may have up to 50 meV left. The size correction (after Kumagai and Oba) uses a static permittivity of 10 to 24 by axis. Of three sites it is on the one that is lowest at a charge of +1, by 0.16 and 1.39 eV in PBEsol. Its other charges were started only there, and on another site its levels may differ. Of the seven sites that O has, only three were calculated.", "Aligned by the mean electrostatic potential, HSE06's valence-band top lies 0.75 eV below r²SCAN's, and its conduction-band bottom 0.34 eV above r²SCAN's, whose gap is 2.00 eV with the supercell's settings. Unless it is said below, a deep level stays put while those edges move, so its depth changes by that edge's shift.", "At a charge of +1, it has 1 Mo at 2.32 Å and 2 Ag at 2.65 to 2.80 Å, where O had 1 Mo at 1.72 Å and 2 Ag at 2.46 to 2.77 Å. At a charge of 0, with one unpaired electron and 73% of the atoms' spin on one Mo, it has 1 Mo at 2.34 Å, 2 Ag at 2.60 to 2.79 Å and 1 O at 2.83 Å, where O had 1 Mo at 1.72 Å, 2 Ag at 2.46 to 2.77 Å and 1 O at 2.84 Å, and lies 0.3 Å off the site.", "By these energies the crystal can't form from O₂ at 1000 K and 1 bar (−1.10 eV for O), so the growth that needs the least of that gas is taken, whether or not it is the best.", "At a charge of 0 the defect can capture a hole from the valence-band top, which frees 2.19 eV. The atoms then move, by 3.5 amu^½ Å in mass-weighted distance, and give 0.68 eV to phonons, so the emission peaks at 1.51 eV. Of that relaxation, 0.20 eV is the correction for the cell's size, mostly for the ions' polarisation beyond it. The motion and its forces are only those within the cell. By the forces that set off that motion, the phonons' mean energy is 63 meV, and so the Huang–Rhys factor is 11. That makes the band 0.49 eV wide at half its height in the cold, and 0.53 eV at 300 K. The two states' parabolas cross 0.84 eV up, which is the classical barrier to capture without light. Any error in HSE06's gap passes into these energies. Stiff modes rule the phonons' mean energy, so the Huang–Rhys factor is a lower bound. The hole is taken from its band's edge, though by this method it first traps itself in this crystal, by 0.35 eV, which would lower the zero-phonon line by as much. In our tests in GaN, this method's emission peaks were 0.15 to 0.9 eV too low.", "At a charge of −1 the extra electrons spread widely from each of the search's usual starting structures that settled in PBEsol, whose conduction band lies too low. So three distorted starting structures were relaxed again at a k-point where that band lies 0.22 eV higher. The lowest structure that kept those electrons localised gave no such state back at the usual k-point, with its atoms held. A DX centre isn't ruled out.", "With the Fermi level less than 0.07 eV above the valence-band top its energy is below zero, so it would form until it had pushed the Fermi level back.", "At a charge of −1, where it isn't stable, the last carriers may be the band's own, which only so small a cell holds near the defect. Only the nearest neighbours are listed, so longer bonds may be left out. In such a compound of Mo, HSE06's gap may be too wide as well as too narrow, and the levels' depths err with it. The edges' error also passes into the formation energies of charged states, and of those with a shallow or localised carrier.", "Another form of this crystal is 2 meV per atom lower, so this one may be unstable to a distortion that this supercell can't hold."], "on_the_method": {"known_error": "Twenty donors' levels were 0.15 eV from measured ones on average, but the seven deeper than 0.1 eV were 0.4 off and the worst 1.4; formation energies were 0.5 eV off for Schottky and Frenkel pairs, nearly all in halides, and a like calculation of neutral oxygen vacancies was 0.8 eV off."}}, "run_times": {"this_property": ["Our DFT code, r²SCAN single point (22 atoms, 36 k-points): 15 s on 4 vCPUs (AMD EPYC).", "Our DFT code, HSE06 single point with band energies (22 atoms, 36 k-points, bands at 2 k-points): 2.8 min on 16 vCPUs (AMD EPYC).", "Our DFT code, r²SCAN single point with band energies (22 atoms, 64 k-points, bands at 4 k-points): 10 s on 16 vCPUs (AMD EPYC).", "Our DFT code, r²SCAN DFPT Γ-point phonons, permittivity and Born charges with their ground state (22 atoms, 64 k-points, further k-points of its own for the field's response): 92 s on 16 vCPUs (AMD EPYC).", "pydefect, finite-size charge corrections, 15 runs: 2 to 4 s each on 4 vCPUs, summing to 50 s.", "Its runs, timed or not, include those on the perfect crystal, and any on an element, but not those behind its hull of competing phases."]}}